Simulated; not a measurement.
{"formula": "La2Ir3CuSb4", "space_group": "P-4m2", "property": "orbital make-up of the electronic states", "method": {"name": "r²SCAN, with Löwdin's projections of the states", "program": "our DFT code", "known_error": "In our tests on 61 crystals, our DFT code and VASP agreed within 0.05 eV on a centre and 1 point on a share nine times in ten, but another choice of orbitals often changes a share by 10 to 60% of itself, and typically moves a centre by 0.1 eV, or by 0.3 for an early metal's d and 0.7 for a metal's p."}, "notes": ["Our DFT code projects the states on free atoms' orbitals, made orthogonal by Löwdin's method, and our own script averages over energy, so counts and shares are approximate.", "A shell's centre is the mean energy of the middle 80% of its filled states, over all its element's atoms, and its marks are the means around their 10% and 90% points. Its count includes its share of the bonds, so a formally empty shell has one too.", "Energies are from the Fermi level, and states are counted down to −12 eV, or −17 for La 5d, Sb 5s and Sb 5p. A shell may have gaps between its marks, so its centre is a mean and needn't be a level. Weight in a distant band can pull a mark far out, and the centre too.", "Densities of states are of both spins, and are converged to about 5%, except beside narrow peaks and in dips. Those at the Fermi level are averaged over about 0.1 eV, so beside a steep edge they take in its tail.", "The rest of the states lies in shells that aren't named, such as most elements' outer s, or in no orbital, as between the atoms. Most metals' empty p shells aren't projected on, so their neighbours' counts and shares take in part of that weight.", "The d shell of La is wide enough to take in part of the neighbours' states, so its weight in the filled states and at the Fermi level can be too high.", "The f shell of La is empty in the free atom, so its count is mixed in from other states, and its weight in the filled states and at the Fermi level depends much on the projection.", "These states are calculated without spin–orbit coupling, which would split Ir 5d and Sb 5p."], "structure": {"cell": {"a": 4.599, "c": 10.384}, "sites": [["La", "2g", 0, 0.5, 0.2438], ["Ir", "1a", 0, 0, 0], ["Ir", "2g", 0, 0.5, 0.6199], ["Cu", "1b", 0.5, 0.5, 0], ["Sb", "1c", 0.5, 0.5, 0.5], ["Sb", "1d", 0, 0, 0.5], ["Sb", "2g", 0, 0.5, 0.8713]], "relaxed_in": "r²SCAN", "starting_structure": "a calculated one from the Alexandria database"}, "values": {"filled_shells": {"La 5d": {"electrons_per_atom": 2.2, "centre_eV": -2.55, "lower_mark_eV": null, "upper_mark_eV": -0.4}, "La 4f": {"electrons_per_atom": 0.2, "centre_eV": -1.65, "lower_mark_eV": -4.9, "upper_mark_eV": -0.2}, "Ir 5d": {"electrons_per_atom": 8.2, "centre_eV": -2.86, "lower_mark_eV": -5.1, "upper_mark_eV": -1.0}, "Cu 3d": {"electrons_per_atom": 9.7, "centre_eV": -3.24, "lower_mark_eV": -4.2, "upper_mark_eV": -2.4}, "Sb 5s": {"electrons_per_atom": 1.5, "centre_eV": -10.32, "lower_mark_eV": -11.8, "upper_mark_eV": -5.4}, "Sb 5p": {"electrons_per_atom": 3.4, "centre_eV": -4.08, "lower_mark_eV": -6.3, "upper_mark_eV": -1.0}}, "states_at_the_fermi_level_per_eV_per_atom": 0.42, "mean_states_per_eV_per_atom_in_ranges_from_the_fermi_level": {"−1.5 to 0 eV": 0.64, "−0.3 to 0 eV": 0.5, "0 to 0.3 eV": 0.4, "0 to 1.5 eV": 0.32}, "shares_at_the_fermi_level_percent": {"Ir 5d": 30, "La 5d": 25, "Sb 5p": 24, "La 4f": 5, "Sb 5s": 4, "Cu 3d": 2, "the rest": 10}, "states_at_the_fermi_level_per_eV_per_atom_of_its_element": {"La 5d": 0.52, "La 4f": 0.11, "Ir 5d": 0.42, "Cu 3d": 0.095, "Sb 5s": 0.044, "Sb 5p": 0.25}}, "ground_state": {"method": "r²SCAN", "program": "our DFT code", "energy_above_hull_meV_per_atom": 39, "magnetic_order": "none"}, "notes_on_the_results": {"notes": ["Part of La 5d lies far down, among the s bands, which pull its lower mark down to −7.9 eV, so that isn't given as a value.", "Within 1.5 eV of the Fermi level the density of states, per eV and atom and averaged over about 0.1 eV, is highest (0.85) at −1.00 eV. Within 1.5 eV of the Fermi level it is lowest (0.20) at +1.25 eV."]}, "run_times": {"this_property": ["Our DFT code, r²SCAN single point with density of states (10 atoms, 256 k-points, 1,372-point k-mesh for the density of states): 38 s on 16 vCPUs (AMD EPYC)."]}}